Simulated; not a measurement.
{"formula": "Y3BiO6", "space_group": "R-3", "property": "Seebeck coefficient against doping and temperature", "of": {"carriers": "electrons"}, "method": {"name": "Boltzmann equation at a constant relaxation time, on r²SCAN's bands with spin–orbit coupling", "program": "The DFT code and BoltzTraP2 26.3.1", "known_error": "In our only tests with gaps over 1 eV in r²SCAN, on three oxides and TiCoSb, whose gaps reach 2.2 eV, it fell short of all 14 measured coefficients, typically by a third."}, "notes": ["BoltzTraP2 interpolated the bands from 119 k-points that symmetry leaves distinct, and misses further points near the edges by about 1 meV.", "Each mass is that of one parabolic band with as many electrons and the same conductivity or Seebeck coefficient.", "The values without an axis are for grains of all orientations side by side.", "While one sign of carrier conducts, the coefficient depends on how the relaxation time changes with energy, and not on its length. The second set of values has scattering in proportion to the density of states, which in doped crystals missed measurements by more, nearly always falling short, and sometimes had the wrong sign.", "The highest power factor is sought among the dopings of 10¹⁷ to 10²¹ per cm³ that give the coefficient the carriers' own sign, and leave the Fermi level within 0.5 eV of the gap.", "Doping only moves the Fermi level in the static crystal's bands, which is crude at 10²¹ per cm³. Phonon drag and polarons are left out, and whether the crystal can be so doped or so heated isn't calculated.", "The remaining notes are on the crystal's structure and ground state.", "With spin–orbit coupling a gap in r²SCAN is usually too narrow, so it needn't be nearer the real one than the gap without."], "caution": "Some of these results are doubtful; see the notes after them.", "structure": {"cell": {"a": 9.685, "c": 11.482}, "sites": [["Y", "18f", 0.0384, 0.2647, 0.2102], ["Bi", "3a", 0, 0, 0], ["Bi", "3b", 0, 0, 0.5], ["O", "18f", 0.023, 0.2253, 0.4017], ["O", "18f", 0.028, 0.1892, 0.8623]], "relaxed_in": "r²SCAN", "starting_structure": "a calculated one from the Alexandria database"}, "values": {"net_doping_per_cm3": [1e+18, 1e+19, 1e+20, 1e+21], "seebeck_coefficient_microvolt_per_K": {"300 K": [-724, -526, -327, -127], "600 K": [-749, -551, -352, -143], "900 K": [-756, -558, -358, -149]}, "seebeck_coefficient_with_scattering_by_density_of_states_microvolt_per_K": {"300 K": [-684, -486, -289, -105], "600 K": [-743, -544, -346, -145], "900 K": [-758, -560, -361, -155]}, "seebeck_coefficient_by_axis_microvolt_per_K": {"a": {"300 K": [-725, -526, -328, -128], "600 K": [-749, -550, -351, -143], "900 K": [-756, -557, -358, -148]}, "c": {"300 K": [-721, -523, -324, -126], "600 K": [-750, -552, -352, -145], "900 K": [-759, -560, -361, -152]}}, "conductivity_over_relaxation_time_1e18_per_ohm_m_s": {"300 K": [0.0037, 0.037, 0.36, 2.9], "600 K": [0.002, 0.02, 0.2, 1.7], "900 K": [0.0014, 0.014, 0.14, 1.2]}, "conductivity_over_relaxation_time_by_axis_1e18_per_ohm_m_s": {"a": {"300 K": [0.0042, 0.041, 0.41, 3.3], "600 K": [0.0023, 0.023, 0.22, 1.9], "900 K": [0.0015, 0.015, 0.15, 1.3]}, "c": {"300 K": [0.0029, 0.029, 0.28, 2.2], "600 K": [0.0016, 0.016, 0.15, 1.3], "900 K": [0.0011, 0.011, 0.11, 0.91]}}, "fermi_level_above_the_conduction_band_bottom_eV": {"300 K": [-0.17, -0.11, -0.05, 0.02], "600 K": [-0.39, -0.27, -0.15, -0.02], "900 K": [-0.61, -0.44, -0.26, -0.06]}, "conductivity_mass_in_electron_masses": {"300 K": [7.6, 7.6, 7.7, 9.6], "600 K": [14, 14, 14, 16], "900 K": [20, 20, 21, 24]}, "seebeck_mass_in_electron_masses": {"300 K": [6.0, 6.0, 5.9, 4.9], "600 K": [3.6, 3.6, 3.6, 2.9], "900 K": [2.6, 2.5, 2.5, 2.0]}, "highest_power_factor_over_relaxation_time_1e10_W_per_m_K2_s": {"300 K": 5.9, "600 K": 4.1, "900 K": 3.0}, "doping_at_that_power_factor_per_cm3": {"300 K": 4e+20, "600 K": 5e+20, "900 K": 6e+20}, "seebeck_coefficient_at_that_power_factor_microvolt_per_K": {"300 K": -198, "600 K": -205, "900 K": -204}, "gap_of_these_bands_eV": 2.73}, "ground_state": {"method": "r²SCAN", "program": "dft", "energy_above_hull_meV_per_atom": 90, "magnetic_order": "none"}, "notes_on_the_results": {"notes": ["The electrons are so heavy that they may hop rather than move in bands, which the calculation assumes.", "The bands have a gap of 2.73 eV, against a gap of 3.15 eV without spin–orbit coupling.", "Within 0.3 eV of their bottom, the conduction bands have minima at the zone-boundary point k = (0.5, 0.5, 0) (3 valleys). Here k is in the reciprocal axes of the conventional cell. Valleys with a barrier of under 15 meV between them count as one.", "The remaining notes are on the crystal's structure and ground state.", "Without spin–orbit coupling, a wide gap in r²SCAN of an oxide of Bi is typically within about 10% of the measured edge of absorption."]}, "run_times": {"this_property": ["r²SCAN+SOC single point with band energies, 2 runs (20 atoms, 32 k-points): 13 s (bands at 26 k-points) and 63 s (bands at 129 k-points) on 16 vCPUs (AMD EPYC).", "BoltzTraP2, band interpolation and Boltzmann transport (20 atoms, 5 bands, 119 irreducible k-points): 4 s on 4 vCPUs (AMD EPYC).", "BoltzTraP2, band interpolation and search for valleys (20 atoms, 5 bands, 119 irreducible k-points): 2 s on 4 vCPUs (AMD EPYC).", "Together these used 21 vCPU-minutes."]}}